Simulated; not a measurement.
{"formula": "Ca2MgNi4Ge3", "space_group": "P-4m2", "property": "relaxed structure and formation energy", "method": {"name": "r²SCAN", "program": "our DFT code", "known_error": "On alloys and other crystals with few anions or none in our tests, it missed measured formation enthalpies by 0.05 eV per atom and volumes by 1.5% on average. Its competing phases and elements may have used any of our builds. Put on one zero, their energies agreed within 0.13 meV per atom in nine of ten, but about one magnetic run in fifty ended in another state."}, "notes": ["A learned potential took the relaxation's first steps, and DFT finished it. No distortion of lower symmetry was looked for, except any that an order of spins or orbitals brings, so the crystal may be unstable against one.", "The hull is built from a list of measured and predicted phases of these elements, in the same method. Most of those were relaxed by a learned potential and then loosely by DFT, which in a few left the potential's cell as it was.", "In our tests the cohesive energies of 22 transition metals missed by 0.4 eV per atom on average, and a compound carries its elements' errors in proportion.", "The states at the Fermi level are averaged over about 0.1 eV.", "A label such as Ni1 counts that element's sites, in the structure's order.", "Our list of phases has no other structure of this formula, so none was compared."], "values": {"formation_energy_eV_per_atom": -0.458, "energy_above_hull_meV_per_atom": 52, "cohesive_energy_eV_per_atom": 4.07, "band_gap_eV": 0.0, "states_at_fermi_level_per_eV_per_atom": 0.61, "unenhanced_sommerfeld_coefficient_mJ_per_K2_per_mol_of_atoms": 1.44, "density_g_per_cm3": 5.59, "volume_Å3_per_atom": 16.55, "magnetic_order": "none", "dimensions_of_bonding": 3, "is_polar": false, "nearest_neighbours_Å": {"Ni–Ge": 2.34, "Mg–Ni": 2.48, "Ca–Ni": 3.11}, "neighbours": {"Ca": "8 Ni (4 at 3.11 and 4 at 3.14 Å), 6 Ge (4 at 3.12 and 2 at 3.29 Å) and 2 Mg at 3.29 Å [1 more Ge at 3.59 Å]", "Mg": "4 Ni at 2.48 Å, 4 Ge at 2.89 Å and 4 Ca at 3.29 Å [distorted cuboctahedron]", "Ni1 and Ni2": "4 Ge at 2.37 Å, 4 Ni at 2.89 Å and 4 Ca at 3.14 Å", "Ni3": "3 Ge (1 at 2.34 and 2 at 2.48 Å), 2 Mg at 2.48 Å and 4 Ca at 3.11 Å", "Ge1": "4 Ni at 2.48 Å, 4 Mg at 2.89 Å and 4 Ca at 3.29 Å [distorted cuboctahedron]", "Ge2": "5 Ni (1 at 2.34 and 4 at 2.37 Å) and 4 Ca at 3.12 Å [1 more Ca at 3.59 Å]"}, "shortest_distances_of_other_pairs_Å": {"Ge–Ge": 3.76}, "lowest_mixture_of_other_formulas": [{"formula": "Ca3Ni4Ge4", "space_group": "I-43m", "share_of_atoms": 0.55, "formation_energy_eV_per_atom": -0.574, "structure_is_from": "Alexandria"}, {"formula": "Mg2Ni3Ge", "space_group": "R-3m", "share_of_atoms": 0.3, "formation_energy_eV_per_atom": -0.355, "structure_is_by_analogy": true}, {"formula": "CaNiGe", "space_group": "P2_1/c", "share_of_atoms": 0.15, "formation_energy_eV_per_atom": -0.585, "structure_is_from": "Alexandria"}], "energy_above_that_mixture_meV_per_atom": 52}, "structure": {"cell": {"a": 4.082, "c": 9.935}, "sites": [["Ca", "2g", 0, 0.5, 0.2601], ["Mg", "1a", 0, 0, 0], ["Ni", "1c", 0.5, 0.5, 0.5], ["Ni", "1d", 0, 0, 0.5], ["Ni", "2g", 0, 0.5, 0.8574], ["Ge", "1b", 0.5, 0.5, 0], ["Ge", "2g", 0, 0.5, 0.6215]], "relaxed_in": "r²SCAN", "before_relaxation": {"source": "a calculated one from the Alexandria database", "space_group": "P-4m2", "cell": {"a": 4.106, "c": 10.095}, "sites": [["Ca", "2g", 0, 0.5, 0.2603], ["Mg", "1a", 0, 0, 0], ["Ni", "1c", 0.5, 0.5, 0.5], ["Ni", "1d", 0, 0, 0.5], ["Ni", "2g", 0, 0.5, 0.8568], ["Ge", "1b", 0.5, 0.5, 0], ["Ge", "2g", 0, 0.5, 0.6223]]}}, "repeats": [{"of": "relaxation and ground state", "report": ["VASP relaxed Ca₂MgNi₄Ge₃ again in r²SCAN, from our DFT code's structure but with its own starting spins, with VASP's own PAW files and energies of the elements. Our DFT code's values are in brackets.", "It has space group P-4m2, with a = 4.070 Å (4.082 Å), c = 9.966 Å (9.935 Å), and no atom shifted by more than 0.011 Å within the cell.", "Formation energy: −0.464 eV per atom (−0.458).", "Volume: 16.51 Å³ per atom (16.55).", "Gap: 0.00 eV (0.00)."], "run_times": {"this_calculation": ["The learned potential PET-OMat, finite-difference Hessian to precondition DFT's relaxation (10 atoms): 9 s on 4 vCPUs (AMD EPYC)."]}}], "notes_on_the_results": {"notes": ["The formation energy is relative to fcc Ca, hcp Mg, ferromagnetic fcc Ni and diamond Ge.", "No lower state came from starting with parallel or opposed spins."]}, "run_times": {"relaxation_and_ground_state": ["The learned potential PET-OMat, first guess at the structure, which DFT may not use (10 atoms): 8 s on 4 vCPUs (AMD EPYC).", "Our DFT code, r²SCAN single point, 10 runs: from 11 s (10 atoms, 196 k-points, light settings) to 63 s (20 atoms, 98 k-points, spin-polarised, light settings) on 4 vCPUs (AMD EPYC), summing to 4.1 min.", "Our DFT code, r²SCAN single point, 2 runs (20 atoms, spin-polarised, light settings): 28 s (108 k-points) and 36 s (128 k-points) on 16 vCPUs (AMD EPYC).", "Our DFT code, r²SCAN relaxation (10 atoms, 256 k-points, 5 steps): 12 s on 16 vCPUs (AMD EPYC).", "Our DFT code, r²SCAN single point with band energies (10 atoms, 256 k-points, bands at 148 k-points): 17 s on 16 vCPUs (AMD EPYC).", "Together these used 42 vCPU-minutes."]}}